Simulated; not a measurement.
{"formula": "Pd7Ga", "space_group": "Fm-3m", "property": "orbital make-up of the electronic states", "method": {"name": "r²SCAN, with Löwdin's projections of the states", "program": "our DFT code", "known_error": "In our tests on 61 crystals, our DFT code and VASP agreed within 0.05 eV on a centre and 1 point on a share nine times in ten, but another choice of orbitals often changes a share by 10 to 60% of itself, and typically moves a centre by 0.1 eV, or by 0.3 for an early metal's d and 0.7 for a metal's p."}, "notes": ["Our DFT code projects the states on free atoms' orbitals, made orthogonal by Löwdin's method, and our own script averages over energy, so counts and shares are approximate.", "A shell's centre is the mean energy of the middle 80% of its filled states, over all its element's atoms, and its marks are the means around their 10% and 90% points. Its count includes its share of the bonds, so a formally empty shell has one too.", "Energies are from the Fermi level, and states are counted down to −12 eV, or −17 for Ga 4s and Ga 4p. A shell may have gaps between its marks, so its centre is a mean and needn't be a level. Weight in a distant band can pull a mark far out, and the centre too.", "Densities of states are of both spins, and are converged to about 5%, except beside narrow peaks and in dips. Those at the Fermi level are averaged over about 0.1 eV, so beside a steep edge they take in its tail.", "The rest of the states lies in shells that aren't named, such as most elements' outer s, or in no orbital, as between the atoms. Most metals' empty p shells aren't projected on, so their neighbours' counts and shares take in part of that weight."], "values": {"filled_shells": {"Pd 4d": {"electrons_per_atom": 9.3, "centre_eV": -2.61, "lower_mark_eV": -4.7, "upper_mark_eV": -0.6}, "Ga 4s": {"electrons_per_atom": 1.2, "centre_eV": -6.68, "lower_mark_eV": -8.2, "upper_mark_eV": -0.8}, "Ga 4p": {"electrons_per_atom": 2.0, "centre_eV": -3.71, "lower_mark_eV": -5.4, "upper_mark_eV": -1.1}}, "states_at_the_fermi_level_per_eV_per_atom": 1.35, "mean_states_per_eV_per_atom_in_ranges_from_the_fermi_level": {"−1.5 to 0 eV": 1.56, "−0.3 to 0 eV": 1.7, "0 to 0.3 eV": 0.76, "0 to 1.5 eV": 0.38}, "shares_at_the_fermi_level_percent": {"Pd 4d": 94, "Ga 4p": 2, "Ga 4s": 1, "the rest": 3}, "states_at_the_fermi_level_per_eV_per_atom_of_its_element": {"Pd 4d": 1.46, "Ga 4s": 0.13, "Ga 4p": 0.17}}, "structure": {"cell": {"a": 7.787}, "sites": [["Pd", "4a", 0, 0, 0], ["Pd", "24d", 0, 0.25, 0.25], ["Ga", "4b", 0.5, 0.5, 0.5]], "relaxed_in": "r²SCAN", "starting_structure": "a calculated one from the Alexandria database"}, "ground_state": {"method": "r²SCAN", "program": "our DFT code", "energy_above_hull_meV_per_atom": 25, "magnetic_order": "none"}, "notes_on_the_results": {"notes": ["Within 1.5 eV of the Fermi level the density of states, per eV and atom and averaged over about 0.1 eV, is highest (2.36) at the lower end of that range. Within 1.5 eV of the Fermi level it is lowest (0.22) at +1.00 eV."]}, "run_times": {"this_property": ["Our DFT code, r²SCAN single point with density of states (8 atoms, 8×8×8 k-mesh, 15×15×15 k-mesh for the density of states): 29 s on 4 vCPUs (AMD EPYC)."]}}